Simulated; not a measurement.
{"formula": "CaHf3Zr2N6", "space_group": "C2/m", "property": "optical response and colour of a metal", "method": {"name": "r²SCAN", "program": "dft", "known_error": "In our tests on 21 metals, its reflectance near 633 nm missed the measured one by 4 percentage points in the median, but by 19 to 28 in copper, TiN and AuAl₂, and in an earlier test by 38 in VN."}, "notes": ["The spectrum is that of independent particles, without local fields or spin–orbit coupling. The free electrons' damping isn't calculated, but taken as 0.1 eV. The transitions between bands are smeared by 0.1 eV, and their lifetimes, which would smooth peaks and dips, are left out.", "A reflectance is a flat surface's at normal incidence, and the colour is that of its mirror reflection in daylight. They and ε are means over polarisations. The film is free-standing and has that mean ε, and the sunlight is AM1.5G. The sphere is far smaller than the wavelength, and a value for a range is a mean over photon energy. The dip is the lowest clear local minimum from 390 to 750 nm, and its place is only rough.", "The lowest plasmon is taken as the first energy at which ε₁ rises through zero with an ε₂ under 2, or under 5 if that zero is sharp. The strongest peak of energy loss can lie far higher."], "values": {"unscreened_plasma_energy_of_free_electrons_eV": 4.03, "least_unscreened_plasma_energy_over_polarisations_eV": 3.21, "polarisation_of_plasmon_and_onset": "in the direction in which the crystal conducts best", "lowest_plasmon_eV": 2.7, "interband_onset_eV": null, "width_of_clear_window_above_plasmon_eV": 0.0, "reflectance_percent": {"450 nm": 21, "550 nm": 72, "633 nm": 79, "650 nm": 79}, "permittivity_at_633_nm": {"ε1": -10, "ε2": 5.4}, "dip_in_reflectance": {"wavelength_nm": 410, "reflectance_percent": 15}, "interband_ε2": {"0.5 eV": 46, "0.75 eV": 41, "1 eV": 67, "1.25 eV": 26, "1.5 eV": 14, "2 eV": 4.8, "3 eV": 2.4, "5 eV": 4.6}, "plasmonic_quality_−ε1/ε2_at_633_nm": 1.9, "colour_CIELAB": {"L*": 87, "a*": -9, "b*": 47, "C*": 48}, "sunlight_absorbed_by_an_opaque_piece_percent": 32, "daylight_through_a_10_nm_film_percent": 64, "width_of_hyperbolic_range_eV": 0.2, "absorption_of_a_small_sphere_in_water_um2_per_um3": {"400 to 700 nm": 45, "700 to 1350 nm": 3.3}, "mean_interband_ε2_from_800_to_2500_nm": 40}, "structure": {"cell": {"a": 14.216, "b": 3.228, "c": 6.53, "beta": 103.79}, "sites": [["Ca", "2a", 0, 0, 0], ["Hf", "2c", 0, 0, 0.5], ["Hf", "4i", 0.334, 0, 0.1691], ["Zr", "4i", 0.33, 0, 0.6592], ["N", "4i", 0.1616, 0, 0.5919], ["N", "4i", 0.1727, 0, 0.0781], ["N", "4i", 0.4985, 0, 0.2685]], "relaxed_in": "r²SCAN", "starting_structure": "a calculated one from the Alexandria database"}, "ground_state": {"method": "r²SCAN", "program": "dft", "energy_above_hull_meV_per_atom": 32, "magnetic_order": "none"}, "notes_on_the_results": {"notes": ["The free electrons' plasma energy is 4.03 eV (4.9 along b, 3.9 at 13° from c and 3.2 at 27° from a). The plasmon is given for light polarised in the direction in which the crystal conducts best. With the transitions between bands, the lowest plasmon lies at 2.70 eV, where that polarisation's ε₁ rises through zero and ε₂, with the free electrons' part, is 1.3.", "Up to 8 eV, the mean ε₂ of the transitions between bands has a local peak of 72 at 1.0 eV. For light polarised in the direction in which the crystal conducts best, the ε₂ of the transitions between bands is already over 1 at 0.3 eV, the lowest energy that is looked at, so no onset is given. It is over 1 at the plasmon, so no clear window, in which it would stay under 1, opens there.", "At 633 nm, depending on the polarisation, the reflectance runs from 73 to 82%, a contrast of 9 points.", "Between 0.5 and 5 eV, a small sphere of it in water absorbs with its most prominent peak at 2.41 eV, where its cross-section for each volume is 111 μm² per μm³ and ε is −3.5 + 1.9i for the polarisation that absorbs most. The sphere's plasmon needs ε₁ near −3.5 and a small ε₂.", "From 0.65 eV to 0.85 eV the crystal is hyperbolic: ε₁ is negative for one polarisation and positive for another, and in both larger in size than ε₂. The loss matters least at 0.72 eV, where ε is −73 + 42i along b and 38 + 25i at 41° from c. Its lower end is set by the positive ε₁, and just beyond it ε is 21 + 35i nearly perpendicular to the bc plane. Its upper end is set by the positive ε₁, and just beyond it ε is 57 + 60i at 39° from a."]}, "run_times": {"this_property": ["r²SCAN single point with independent-particle optics (12 atoms, 450 k-points, 149 bands, k·p interpolation between the k-points): 68 s on 16 vCPUs (AMD EPYC)."]}}